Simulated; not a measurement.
{"formula": "Cu2MgSiSeS3", "space_group": "Cm", "property": "surface energy and band edges", "of": {"face": "(1 1 -2)", "terminations": ["half a plane of Cu, with S at 0.42 Å beneath it as cut", "half a plane of Cu, with Se at 0.27 Å beneath it as cut"]}, "method": {"name": "r²SCAN on a slab", "program": "dft"}, "notes": ["The cut leaves half of one plane on each side, and a face that ends in a whole plane can have very different values.", "The cut breaks 4.7 Cu–S (2.29 Å), 2.8 Cu–Se (2.44 Å), 1.9 Mg–S (2.47 Å) and 1.9 Si–S (2.15 Å) bonds per nm², for the two new faces together.", "The slab's two sides differ, so its energy and stress are their means, and any pair of numbers is in the order of the terminations.", "The slab is bare and stoichiometric. A learned potential (PET-OMat) chose its cut.", "The remaining notes are on the crystal's structure and ground state.", "r²SCAN puts Cu's and Ag's filled d levels too high, so such a compound's gap is typically 0.6 to 1.1 eV too narrow, and can close."], "caution": "Some of these results are doubtful; see the notes after them.", "values": {"mean_surface_energy_J_per_m2": null, "ionisation_energy_eV": null, "electron_affinity_eV": null}, "structure": {"cell": {"a": 7.73, "b": 7.718, "c": 6.441, "beta": 126.28}, "sites": [["Cu", "4b", 0, 0.236, 0], ["Mg", "2a", 0.4921, 0, 0.4727], ["Si", "2a", 0.9837, 0, 0.4826], ["Se", "2a", 0.3494, 0, 0.746], ["S", "2a", 0.8867, 0, 0.7336], ["S", "4b", 0.3639, 0.2769, 0.234]], "relaxed_in": "r²SCAN", "starting_structure": "a calculated one from the Open Quantum Materials Database", "slab": {"atoms": 96, "thickness_A": 17.5, "surface_cell": {"a": 10.09, "b": 10.92, "gamma": 74.6}}}, "ground_state": {"method": "r²SCAN", "program": "dft", "energy_above_hull_meV_per_atom": 15, "magnetic_order": "none"}, "notes_on_the_results": {"notes": ["As cut, the slab has an electric field inside, from a polar cut or from charge that passes between its sides, and it wasn't relaxed. Another termination of this face needn't have one. Such a field tilts a slab's levels, and makes its energy depend on its thickness. So its figures are unreliable, and none is given as a value."], "on_the_method": {"known_error": "None applies, since it gives no value."}}, "run_times": {"this_property": ["The learned potential PET-OMat, first guess at the structure, which DFT may not use (8 atoms): 9 s on 4 vCPUs (AMD EPYC).", "The learned potential PET-OMat, screening and relaxations of candidate slabs, 3 runs (at most 128 atoms): from 76 s (1 face) to 4.8 min (14 faces) on 16 vCPUs (AMD EPYC), summing to 7.6 min.", "r²SCAN single point, 15 runs: from 15 s (24 atoms, 16 k-points, cell with vacuum) to 5.2 min (96 atoms, 30 k-points, cell with vacuum) on 16 vCPUs (AMD EPYC), summing to 18 min.", "r²SCAN single point, 8 runs: from 11 s (8 atoms, 80 k-points) to 51 s (32 atoms, 6 k-points, cell with vacuum) on 4 vCPUs (AMD EPYC), summing to 3.4 min.", "r²SCAN relaxation in a fixed cell, 6 runs (cell with vacuum): from 22 s (24 atoms, 9 k-points, 5 steps) to 44 s (48 atoms, 6 k-points, 7 steps) on 16 vCPUs (AMD EPYC), summing to 3.0 min.", "r²SCAN single point with band energies, 3 runs (cell with vacuum): from 81 s (32 atoms, 16 k-points, bands at 38 k-points) to 1.7 min (48 atoms, 8 k-points, bands at 22 k-points) on 16 vCPUs (AMD EPYC), summing to 4.5 min.", "r²SCAN single point with band energies, 2 runs (8 atoms, bands at 1 k-point): 9 s (60 k-points) and 9 s (48 k-points) on 4 vCPUs (AMD EPYC).", "HSE06 single point with band energies (8 atoms, 60 k-points, bands at 3 k-points): 20 s on 16 vCPUs (AMD EPYC).", "HSE06 single point, 3 runs (cell with vacuum): from 6.8 min (24 atoms, 9 k-points) to 11 min (32 atoms, 6 k-points) on 16 vCPUs (AMD EPYC), summing to 28 min.", "Together these used 17 vCPU-hours.", "These runs were for 5 cuts of its faces together."]}}